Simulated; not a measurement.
{"material": "amorphous Hf₂Si₂O₅N₂", "defect": "Ta in place of Hf", "method": "These results are calculated by density functional theory, in the hybrid HSE06 unless a key names another functional. The film is modelled by 6 periodic cells, with no surface, which were chosen from 12 for a low energy, a wide gap and few dangling bonds. First the learned potential PET-MAD-S 1.6 quenched them from the melt at about 70 K/ps, with springs to keep hot anions from pairing. r²SCAN then aged each by keeping whichever of over 100 local disturbances lowered it, and r²SCAN+rVV10 relaxed it to zero stress. Plain r²SCAN then relaxed its atoms once more. Each site is a random Hf atom of a cell. The film only relaxes about the defect, and isn't melted or annealed with it, so an impurity that was there during growth may be bonded otherwise. Our plane-wave PAW DFT code relaxed each charge at fixed volume and spin, first in r²SCAN (500 eV) from distorted starts and from the neighbouring charges' structures, and then in HSE06 (450 eV) from the best of those, at Γ. Spin–orbit coupling and zero-point motion are left out. Charged cells have Kumagai and Oba's correction, and vertical levels that of Gake et al., both in our own code, with the film's dielectric constants from perturbation theory in r²SCAN, at Γ in one to three of its cells.", "known_error": "In our tests, mostly on vacancies, H and main-group guests in oxides and nitrides, a site's thermodynamic level in HSE06 moved by 0.05 eV in VASP at the same structures (root mean square), by 0.2 in a cell four times as large, and by 0.2 with 60% more starts, which moved a mean of six sites by 0.1. Most hardly moved, and a few by 1 eV or more. Those starts moved HSE06's vertical levels by 0.4 eV, and formation energies in both HSE06 and r²SCAN by 0.2, apart from two sites in Si₃N₄. Where we compared them, HSE06's gaps of such cells lay from about 1.5 eV under measured ones (SiO₂ and AlN) to about 1 over (Nb₂O₅), so whether a level near an edge is in a real film's gap isn't settled.", "check_against_measurements": "We found no measured level of an identified defect in an amorphous nitride. In HSE06, eleven vertical levels in amorphous oxides were 0.9 eV from measured absorption, photoemission and detrapping energies (root mean square), which misses our bar of 0.6, though an absorption also has the attraction that these leave out. The error in a change was 1.2 eV, against 2.1 for predicting none. HSE06's thermodynamic levels in two silicate glasses failed against redox potentials in melts: under 80% of pairs were in order, and changes were worse than predicting none. A melt compensates each charge and these cells don't, and the errors follow the defect's charge, by about 1 eV for each unit.", "definitions": "A level is the Fermi level at which two relaxed charges are equal in energy, whatever barrier lies between them. A vertical level keeps the atoms of its first charge, and has no attraction between electron and hole. Each method's edges are its own highest filled and lowest empty levels of the same cell with nothing added. They can be tail states, and they and the film's own traps can lie on the miscoordinated atoms that a fast quench leaves. U is the level at which a charge gains an electron less that at which it loses one. It is given only at sites where every carrier is on or beside the defect, and the spin on the Ta changes in both steps with no bond between anions made or broken, so its mean needn't be the difference of the mean levels. A carrier counts as spread if under about half of it lies in a sphere of 15 atoms' volume. So small a cell can't hold a shallow, hydrogen-like state. A state with no unpaired electron is spin-restricted. Each method has its own state of each charge, which is the lowest that it found, except that one with a spread carrier has to be 0.7 eV lower to count, and one with a carrier trapped elsewhere 0.5 eV. Charges that weren't tried can be lower, as the film itself can trap further carriers. A bond is any contact within 0.45 Å of the covalent radii's sum that no third atom bridges at over 80°. Formation energies have the Fermi level at the method's own valence edge, and exchange atoms with bcc Ta and hcp Hf. They leave out what the glass itself gained, where undoing the defect shows a gain. If the Ta held all the change, its formal valence would be the charge plus 4. An atom's spin or share is that in its Voronoi cell.", "charges_tried": ["+1", "0", "−1"], "site": "4 of 6", "place_angstrom": [10.52, 0.1, 3.29], "bonds_of_the_Hf_that_was_there_in_r2scan": "O at 1.90, O at 1.95, O at 2.10, O at 2.12, O at 2.17 Å", "the_host_cells_atoms_by_number_of_bonds_in_r2scan": {"Hf": {"5": 7, "6": 10, "7": 2, "9": 1}, "N": {"3": 12, "4": 8}, "O": {"2": 21, "3": 29}, "Si": {"4": 19, "5": 1}}, "structure_before_relaxing_made_from_the_r2scan_host": {"lattice_angstrom": [[10.876, -0.064, -0.208], [-0.064, 11.077, -0.252], [-0.207, -0.256, 11.695]], "positions_angstrom": {"Hf1": [4.78, 10.76, 4.33], "Hf2": [4.6, 4.97, 7.13], "Hf3": [8.33, 6.34, 6.22], "Hf4": [5.16, 3.08, 9.85], "Hf5": [0.09, 10.51, 6.63], "Hf6": [8.18, 7.62, 2.85], "Hf7": [7.34, 10.61, 2.22], "Hf8": [6.65, -0.38, 10.93], "Hf9": [1.3, 1.28, 0.93], "Hf10": [2.22, 3.99, 10.44], "Hf11": [4.92, 8.63, 1.07], "Hf12": [3.78, 6.69, 9.64], "Hf13": [10.32, 2.46, 8.62], "Hf14": [0.69, 7.73, 10.58], "Hf15": [7.01, 2.77, 0.82], "Hf16": [1.5, 6.82, 6.31], "Hf17": [8.03, 11.08, 7.68], "Hf18": [4.77, 5.28, 1.6], "Hf19": [4.99, 7.99, 6.64], "N20": [1.23, 8.74, 6.93], "N21": [5.94, 4.15, 11.49], "N22": [5.22, 6.91, -0.14], "N23": [10.38, 5.94, 6.03], "N24": [1.42, 2.44, 9.31], "N25": [2.34, 0.2, 10.92], "N26": [2.92, 3.88, 3.04], "N27": [2.6, 6.42, 4.58], "N28": [2.5, 8.68, 9.62], "N29": [9.64, 3.83, 10.02], "N30": [3.97, 4.68, 9.17], "N31": [8.99, 10.16, 6.06], "N32": [3.35, 6.75, 7.4], "N33": [7.63, 6.15, 10.36], "N34": [4.21, 8.77, 4.86], "N35": [0.73, 7.76, 0.91], "N36": [2.93, 9.2, 0.6], "N37": [7.1, 5.98, 1.68], "N38": [9.95, 5.52, 0.33], "N39": [0.99, 3.45, 0.55], "O40": [4.41, 1.54, 3.95], "O41": [8.0, 5.79, 4.16], "O42": [3.06, 1.56, 1.74], "O43": [8.05, 7.36, 7.91], "O44": [10.43, 0.84, 11.08], "O45": [8.97, 2.98, 0.71], "O46": [1.92, 6.05, 10.22], "O47": [5.91, 6.26, 6.28], "O48": [10.16, 6.56, 9.58], "O49": [6.83, 10.48, 4.31], "O50": [2.95, 5.06, 0.72], "O51": [0.26, 1.72, 2.59], "O52": [1.83, -0.13, 8.32], "O53": [3.73, 4.13, 5.65], "O54": [3.91, 1.2, 8.81], "O55": [4.19, 7.27, 2.45], "O56": [6.6, 0.81, 1.16], "O57": [8.64, 1.17, 3.49], "O58": [5.48, 5.11, 3.51], "O59": [5.2, 10.19, 2.43], "O60": [0.64, 0.15, 5.17], "O61": [4.99, 0.52, 6.43], "O62": [2.11, 8.69, 3.16], "O63": [3.95, 9.69, 7.68], "O64": [9.67, 3.47, 4.57], "O65": [7.55, 3.47, 2.97], "O66": [4.72, 9.78, 11.01], "O67": [9.97, 7.06, 2.67], "O68": [0.77, 10.41, 1.72], "O69": [10.16, 0.51, 8.09], "O70": [6.14, -0.03, 8.81], "O71": [5.58, 7.3, 8.75], "O72": [7.81, 8.03, 4.84], "O73": [7.32, 2.53, 5.41], "O74": [7.0, 8.71, 1.55], "O75": [5.14, 3.16, 1.84], "O76": [10.6, 3.35, 6.96], "O77": [6.58, 9.43, 6.66], "O78": [10.43, 9.32, 10.37], "O79": [1.26, 4.31, 5.27], "O80": [3.6, 2.69, 10.92], "O81": [8.03, 4.54, 6.93], "O82": [9.02, 9.62, 2.91], "O83": [6.49, 1.7, 10.66], "O84": [7.12, 8.82, 10.09], "O85": [5.87, 3.34, 7.69], "O86": [8.47, -0.17, 9.84], "O87": [0.91, 5.44, 2.44], "O88": [8.6, 10.68, 0.28], "O89": [8.11, 2.01, 7.83], "Si90": [10.18, 3.81, 0.02], "Si91": [-0.07, 6.49, 1.67], "Si92": [9.51, 10.56, 10.77], "Si93": [2.67, 4.69, 4.55], "Si94": [1.86, 4.35, 1.74], "Si95": [8.36, 2.63, 4.15], "Si96": [4.78, 0.11, 7.95], "Si97": [7.03, 5.05, 3.13], "Si98": [7.62, 9.53, 5.4], "Si99": [3.04, 9.82, 10.88], "Si100": [2.33, 9.36, 8.07], "Si101": [9.25, 5.5, 10.38], "Si102": [1.62, 9.0, 1.64], "Si103": [3.32, 7.76, 3.81], "Si104": [7.16, 7.45, 9.27], "Si105": [10.62, 4.28, 5.64], "Si106": [7.31, 3.11, 6.94], "Si107": [6.72, 6.01, -0.08], "Si108": [2.34, 1.04, 9.47], "Si109": [3.94, 2.45, 2.72], "Ta110": [10.52, 0.1, 3.29]}}, "gap_in_hse06_ev": 4.31, "gap_in_r2scan_ev": 3.32, "levels": [{"charges": "+1/0", "above_valence_edge_in_hse06_ev": 3.74, "below_conduction_edge_in_hse06_ev": 0.57, "above_valence_edge_in_r2scan_ev": 3.02}, {"charges": "0/−1", "above_valence_edge_in_hse06_ev": 3.57, "below_conduction_edge_in_hse06_ev": 0.74, "above_valence_edge_in_r2scan_ev": 2.92}, {"charges": "+1/−1", "above_valence_edge_in_hse06_ev": 3.65, "below_conduction_edge_in_hse06_ev": 0.66, "above_valence_edge_in_r2scan_ev": 2.97}], "vertical_levels": [{"from_charge": "0", "to_charge": "+1", "above_valence_edge_in_hse06_ev": 1.75, "below_conduction_edge_in_hse06_ev": 2.57}, {"from_charge": "−1", "to_charge": "0", "above_valence_edge_in_hse06_ev": 2.52, "below_conduction_edge_in_hse06_ev": 1.79}], "u_by_charge_in_hse06_ev": {"0": -0.16}, "states_in_hse06": [{"charge": "+1", "unpaired_electrons": 0, "lowest_of_the_charges_tried_at_fermi_levels": "below 3.65 eV", "formation_energy_in_r2scan_ev": 0.22, "correction_included_in_hse06_ev": 0.06, "bonds_of_the_added_Ta": "O at 1.81, O at 1.85, O at 1.96, O at 2.01, O at 2.10 Å", "unpaired_electrons_tried_in_either_method": [0], "starts": {"HSE06": 1, "r²SCAN": 7}, "largest_force_ev_per_angstrom": 0.036, "relaxed_positions_of_atoms_that_moved_over_0.15_angstrom": {"O82": [9.13, 9.72, 2.86]}}, {"charge": "0", "unpaired_electrons": 1, "carriers": "on or beside the defect", "formation_energy_in_r2scan_ev": 3.25, "bonds_of_the_added_Ta": "O at 1.81, O at 1.91, O at 2.02, O at 2.04, O at 2.21 Å", "atoms_with_most_spin": [{"atom": "Ta110", "spin": 0.46}, {"atom": "Hf7", "spin": 0.21, "from_the_added_atom_angstrom": 2.9, "bonds": "O at 2.01, O at 2.06, O at 2.08, O at 2.15, O at 2.21, O at 2.21 Å"}], "unpaired_electrons_tried_in_either_method": [1], "starts": {"HSE06": 2, "r²SCAN": 10}, "largest_force_ev_per_angstrom": 0.022, "relaxed_positions_of_atoms_that_moved_over_0.15_angstrom": {"Hf7": [7.76, 10.7, 2.15], "Hf9": [1.35, 1.29, 0.78], "N36": [2.87, 9.06, 0.46], "O49": [6.86, 10.39, 4.14], "O51": [0.14, 1.64, 2.42], "O57": [8.75, 1.19, 3.66], "O59": [4.76, 10.12, 2.42], "O60": [0.46, 0.24, 5.09], "O74": [6.98, 8.83, 1.69], "O82": [9.28, 9.52, 2.89], "Ta110": [10.58, 0.07, 3.13]}}, {"charge": "−1", "unpaired_electrons": 0, "carriers": "on or beside the defect", "lowest_of_the_charges_tried_at_fermi_levels": "above 3.65 eV", "formation_energy_in_r2scan_ev": 6.16, "correction_included_in_hse06_ev": 0.18, "bonds_of_the_added_Ta": "O at 1.83, O at 1.96, O at 2.02, O at 2.11, O at 2.31 Å", "other_minima": [{"uncorrected_energy_over_this_in_hse06_ev": 0.02, "unpaired_electrons": 2, "carriers": "some trapped elsewhere in the film"}, {"uncorrected_energy_over_this_in_hse06_ev": 0.2, "unpaired_electrons": 0}], "unpaired_electrons_tried_in_either_method": [0, 2], "starts": {"HSE06": 3, "r²SCAN": 17}, "largest_force_ev_per_angstrom": 0.046, "relaxed_positions_of_atoms_that_moved_over_0.15_angstrom": {"Hf7": [7.95, 10.77, 2.17], "N36": [2.86, 9.0, 0.42], "O49": [6.86, 10.41, 4.14], "O51": [0.23, 1.65, 2.45], "O57": [8.75, 1.24, 3.72], "O59": [4.61, 10.09, 2.43], "O60": [0.36, 0.28, 5.17], "O67": [9.87, 6.87, 2.68], "O73": [7.31, 2.68, 5.46], "O74": [6.98, 8.87, 1.71], "O82": [9.31, 9.43, 3.01], "O88": [8.69, 10.6, 0.16], "Ta110": [10.63, 0.04, 3.11]}}]}